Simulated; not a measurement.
{"formula": "Sc3TiTa3N8", "space_group": "R-3m", "property": "orbital make-up of the electronic states", "method": {"name": "r²SCAN, with Löwdin's projections of the states", "program": "our DFT code", "known_error": "In our tests on 61 crystals, our DFT code and VASP agreed within 0.05 eV on a centre and 1 point on a share nine times in ten, but another choice of orbitals often changes a share by 10 to 60% of itself, and typically moves a centre by 0.1 eV, or by 0.3 for an early metal's d and 0.7 for a metal's p."}, "notes": ["Our DFT code projects the states on free atoms' orbitals, made orthogonal by Löwdin's method, and our own script averages over energy, so counts and shares are approximate.", "A shell's centre is the mean energy of the middle 80% of its filled states, over all its element's atoms, and its marks are the means around their 10% and 90% points. Its count includes its share of the bonds, so a formally empty shell has one too.", "What a shell has below the lowest energy that is counted, as in the 2s bands of N, O and F, is left out, so its count can be short.", "Energies are from the Fermi level, and states are counted down to −12 eV. A shell may have gaps between its marks, so its centre is a mean and needn't be a level. Weight in a distant band can pull a mark far out, and the centre too.", "Densities of states are of both spins, and are converged to about 5%, except beside narrow peaks and in dips. Those at the Fermi level are averaged over about 0.1 eV, so beside a steep edge they take in its tail.", "The rest of the states lies in shells that aren't named, such as most elements' outer s, or in no orbital, as between the atoms. Most metals' empty p shells aren't projected on, so their neighbours' counts and shares take in part of that weight.", "The d shell of Sc is wide enough to take in part of the neighbours' states, so its weight in the filled states and at the Fermi level can be too high.", "These states are calculated without spin–orbit coupling, which would split Ta 5d."], "structure": {"cell": {"a": 6.133, "c": 15.44}, "sites": [["Sc", "9d", 0.5, 0, 0.5], ["Ti", "3a", 0, 0, 0], ["Ta", "9e", 0.5, 0, 0], ["N", "6c", 0, 0, 0.2514], ["N", "18h", 0.162, 0.838, 0.0758]], "relaxed_in": "r²SCAN", "starting_structure": "a calculated one from the Alexandria database"}, "values": {"filled_shells": {"Sc 3d": {"electrons_per_atom": 1.5, "centre_eV": -4.25, "lower_mark_eV": -6.6, "upper_mark_eV": -0.9}, "Ti 3d": {"electrons_per_atom": 2.3, "centre_eV": -4.68, "lower_mark_eV": -6.6, "upper_mark_eV": -1.7}, "Ta 5d": {"electrons_per_atom": 3.0, "centre_eV": -4.85, "lower_mark_eV": -7.1, "upper_mark_eV": -0.7}, "N 2p": {"electrons_per_atom": 4.2, "centre_eV": -4.91, "lower_mark_eV": -6.8, "upper_mark_eV": -2.8}}, "states_at_the_fermi_level_per_eV_per_atom": 0.24, "mean_states_per_eV_per_atom_in_ranges_from_the_fermi_level": {"−1.5 to 0 eV": 0.15, "−0.3 to 0 eV": 0.21, "0 to 0.3 eV": 0.25, "0 to 1.5 eV": 0.37}, "shares_at_the_fermi_level_percent": {"Ta 5d": 43, "N 2p": 21, "Sc 3d": 18, "Ti 3d": 15, "the rest": 3}, "states_at_the_fermi_level_per_eV_per_atom_of_its_element": {"Sc 3d": 0.21, "Ti 3d": 0.51, "Ta 5d": 0.5, "N 2p": 0.094}}, "ground_state": {"method": "r²SCAN", "program": "our DFT code", "energy_above_hull_meV_per_atom": 62, "magnetic_order": "none"}, "notes_on_the_results": {"notes": ["Within 1.5 eV of the Fermi level the density of states, per eV and atom and averaged over about 0.1 eV, is highest (0.49) at +0.55 eV. Within 1.5 eV of the Fermi level it is lowest (0.090) at the lower end of that range."]}, "run_times": {"this_property": ["Our DFT code, r²SCAN single point with density of states (15 atoms, 7×7×7 k-mesh, 13×13×13 k-mesh for the density of states): 19 s on 16 vCPUs (AMD EPYC)."]}}